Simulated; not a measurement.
{"formula": "Ba2SmInTe5", "space_group": "Cmc2_1", "property": "a lanthanide's 4f levels, the gap with them, and whether a valence holds", "method": {"name": "r²SCAN+U on the 4f shell, starting from the crystal as relaxed in r²SCAN+rVV10", "program": "our DFT code", "settings": {"U": 5, "valence": 3}, "run_in": "r²SCAN+U, with Sm³⁺ and U = 5 eV", "in_general": "The crystal is recalculated, unmoved, with U on the 4f electrons, their spins usually parallel, without spin–orbit coupling or multiplets. Gaps are mostly too narrow: at U = 5 eV, EuO gets 0.3 eV in its measured cell, against 0.9 measured (Steeneken, arXiv:1203.6771), and less if relaxed without U. Trivalent ions' 4f levels lie too low against anions' states (empty ones by 1.5–2.5 eV in four oxides), widening Ce³⁺'s gaps. Our DFT code or VASP gives the states and their weights on the 4f shell, and our own scripts steer the shell to its valence and read the levels from those weights.", "caveats": ["This method tends to put a trivalent ion's 4f levels too low against an anion's states. At U = 5 eV, measured gaps put that error at 1.5 to 2.5 eV for the empty levels of four oxides. Filled levels seem at least as far off, and the error may be different beside other anions.", "The U of 5 eV was chosen here among published values, partly by the measured gaps of the lanthanides' sesquioxides, which may have included this crystal.", "Our PAW files hold the 4f electrons of Sm in the core, as those of a trivalent ion, so its 4f moments and levels are left out unless a method treats that shell by name."]}, "caution": "Some of these results are doubtful; see the notes after them.", "values": {"band_gap_with_the_4f_electrons_by_r²SCAN+U_in_eV": 0.32, "position_of_the_highest_filled_4f_level_by_r²SCAN+U_in_eV": -5.2, "position_of_the_lowest_empty_4f_level_by_r²SCAN+U_in_eV": 0.4, "whether_the_4f_shell_keeps_its_valence_in_r²SCAN+U": true}, "structure": {"cell": {"a": 4.571, "b": 20.313, "c": 14.19}, "sites": [["Ba", "4a", 0, 0.1186, 0], ["Ba", "4a", 0, 0.1292, 0.3657], ["Sm", "4a", 0, 0.2091, 0.6646], ["In", "4a", 0, 0.4437, 0.2482], ["Te", "4a", 0, 0.0474, 0.6315], ["Te", "4a", 0, 0.2923, 0.018], ["Te", "4a", 0, 0.3107, 0.3204], ["Te", "4a", 0, 0.358, 0.6808], ["Te", "4a", 0, 0.4959, 0.9205]], "relaxed_in": "r²SCAN+rVV10", "starting_structure": "a measured one from the Crystallography Open Database"}, "notes_on_the_results": {"notes": ["4f levels: our DFT code calculated the crystal again in r²SCAN+U, with U − J = 5 eV on Sm's 4f electrons, which are in the valence, without spin–orbit coupling and without moving an atom. It started Sm as Sm³⁺, 4f⁵, with all 4f spins parallel. Its U acts on the neutral atom's orbitals, made orthogonal to their neighbours'.", "The shell keeps that count. Its empty orbitals take 0.20 electrons more, by mixing with the neighbours' states.", "The highest filled 4f level is centred 5.2 eV below the top of the filled states that are less than half 4f, and the lowest empty one 0.4 eV above that top. This method tends to put a trivalent ion's 4f levels too low against an anion's states. At U = 5 eV, measured gaps put that error at 1.5 to 2.5 eV for the empty levels of four oxides. Filled levels seem at least as far off, and the error may be different beside other anions.", "Band gap with the 4f electrons: 0.32 eV, from states that are 2% 4f to states that are 94% 4f. Between the states that are less than half 4f, it is about 1.1 eV.", "The spin moment on Sm, by Hirshfeld's partition, is 5.22 μB, and the net spin moment 5.00 μB per formula unit. By Hund's rules the free ion has an orbital moment too, which is left out here, and which opposes the spin, for J = 5/2 and gJ = 0.71 μB.", "Which orbitals start filled was chosen by a search in PBEsol+U, which doesn't prove that no filling is lower. That search had to be steered to this count, so another valence may be lower.", "That search and a first r²SCAN+U run were in our DFT code. The final run began from the first one's filling, and was free to descend from it to a nearby lower state.", "Our comparisons with measurement were made on an earlier build, with other PAW data, and haven't been repeated on this one."], "on_the_method": {"caveats": ["Which orbitals start filled was chosen by a search in PBEsol+U, which doesn't prove that no filling is lower. That search had to be steered to this count, so another valence may be lower."]}}, "run_times": {"this_calculation": ["Our DFT code, r²SCAN+U ground state and band edges, after a search of 4f occupations in PBEsol+U (18 atoms, 10 k-points, spin-polarised): 22 min on 16 vCPUs (AMD EPYC).", "Our DFT code, r²SCAN+U ground state and band edges, from the first run's 4f occupations (18 atoms, 10 k-points, spin-polarised): 42 s on 16 vCPUs (Intel Xeon).", "Together these used 6.1 vCPU-hours."]}}